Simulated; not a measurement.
{"material": "In(101) on Ti-ended TiB₂(0001) (aluminium diboride structure)", "family": "metal films on borides", "design": {"metal": "In(101)", "substrate": "TiB2(0001):Ti"}, "interface": "In(101) on Ti-ended TiB₂(0001) (aluminium diboride structure)", "metal_structure": "body-centred tetragonal", "model": "A clean film on a clean face, at 0 K. It is strained to a common cell with at least six of its atoms to a layer, and never to a smaller one or a multiple of that, even where the two lattices match, so it usually meets the face at many different sites. The work of adhesion is the work to part them, or twice the metal's surface energy if that is less. The contact angle follows from it by the Young–Dupré equation.", "method": "r²SCAN+rVV10 with PAW at 450 eV, in the DFT code. The learned potential PET-MAD searched for the face's reconstruction and the film's placing, and DFT relaxed the lowest that it found, with the ceramic's lower half held and the film's outer layers rigid. There is no dipole correction. Each material's crystal and surface energy, and an insulator's band edges, were calculated once beforehand, and aren't among this design's timed runs.", "check_against_measurements": {"summary": "The work of adhesion was compared with published wetting, mostly read at second hand (Samsonov 1973, Passerone 2006 and 2007, and others). Nearly all is of liquid drops, whose works were divided by 0.78, the median ratio of the liquids' measured tensions to the calculated surface energies. On 18 pairs, changes were 1.21 J/m² off, against 1.36 for predicting none. All 18 were calculated to wet fully, though 13 were measured at over 90°, perhaps on oxidised faces. Each value is then twice the metal's surface energy, whatever the substrate. With one disputed pair, Cu on TiB₂, the method is no better than predicting no change. The height is unchecked. Those pairs are all on TiB₂, ZrB₂ and HfB₂, so the other borides are unchecked, as are films of Sb, Bi and compounds.", "properties": {"work of adhesion": {"bar": "missed, with an error in a change of 1.21 J/m² where at most 0.45 was allowed, and 55% of signs right where 80% were needed", "least_change_taken_as_resolved": "1.3 J/m²"}}}, "caution": "Some of these results are doubtful; see the notes after them.", "work_of_adhesion_J_per_m2": 1.03, "work_to_part_J_per_m2": 3.11, "work_to_part_before_sides_relax_J_per_m2": 3.29, "work_to_part_by_PET_MAD_J_per_m2": 2.92, "given_back_as_sides_relax_J_per_m2": {"film": 0.17, "ceramic": 0.01}, "contact_angle_degrees": 0, "metal_surface_energy_J_per_m2": 0.52, "ceramic_surface_energy_mean_of_both_faces_J_per_m2": 4.68, "first_layer_above_highest_ceramic_atom_angstrom": 2.33, "first_layer_to_nearest_ceramic_atom": {"In–Ti": {"least_angstrom": 2.8, "mean_angstrom": 2.87, "film_atoms": 7, "film_atoms_near_the_least": 7, "near_means_within_angstrom": 0.35}, "In–B": {"least_angstrom": 3.82, "mean_angstrom": 3.9, "film_atoms": 7, "film_atoms_near_the_least": 7, "near_means_within_angstrom": 0.35}}, "in_the_top_angstrom_of_a_cell_of_the_bare_face": "1 Ti", "area_angstrom2": 71.2, "film_principal_strains": [0.0616, 0.0087], "angle_as_laid_between_film_shortest_in_plane_bond_and_face_shortest_repeat_degrees": 19.1, "k_mesh": [3, 3, 1], "structure_relaxed_by_PET_MAD": {"cell_angstrom": [[9.068, 0.0, 0.0], [4.534, 7.853, 0.0], [0.0, 0.0, 29.193]], "elements": ["Ti", "Ti", "Ti", "Ti", "Ti", "Ti", "Ti", "Ti", "Ti", "B", "B", "B", "B", "B", "B", "B", "B", "B", "B", "B", "B", "B", "B", "B", "B", "B", "B", "Ti", "Ti", "Ti", "Ti", "Ti", "Ti", "Ti", "Ti", "Ti", "B", "B", "B", "B", "B", "B", "B", "B", "B", "B", "B", "B", "B", "B", "B", "B", "B", "B", "Ti", "Ti", "Ti", "Ti", "Ti", "Ti", "Ti", "Ti", "Ti", "B", "B", "B", "B", "B", "B", "B", "B", "B", "B", "B", "B", "B", "B", "B", "B", "B", "B", "In", "In", "In", "In", "In", "In", "In", "In", "In", "In", "In", "In", "In", "In", "In", "In", "In", "In", "In", "In", "In", "In", "In", "In", "In", "In", "In", "In"], "positions_angstrom": [[4.543, 7.846, 13.462], [1.505, 2.614, 13.46], [3.022, 5.214, 13.434], [7.562, 7.859, 13.46], [4.56, 2.626, 13.375], [6.042, 5.203, 13.374], [10.601, 7.864, 13.436], [7.536, 2.635, 13.376], [9.053, 5.245, 13.434], [4.532, 6.11, 11.883], [1.512, 0.872, 11.892], [3.016, 3.486, 11.881], [7.557, 6.115, 11.88], [4.534, 0.869, 11.882], [6.045, 3.49, 11.832], [10.58, 6.108, 11.894], [7.564, 0.869, 11.881], [9.072, 3.491, 11.882], [6.045, 6.983, 11.875], [3.02, 1.742, 11.874], [4.528, 4.362, 11.86], [9.07, 6.982, 11.88], [6.048, 1.739, 11.86], [7.561, 4.367, 11.86], [12.093, 6.978, 11.881], [9.072, 1.743, 11.875], [10.576, 4.363, 11.88], [0.001, 0.0, 10.267], [1.511, 2.618, 10.267], [3.019, 5.237, 10.268], [3.023, 0.001, 10.266], [4.53, 2.615, 10.26], [6.045, 5.241, 10.26], [6.047, -0.003, 10.268], [7.562, 2.616, 10.26], [9.071, 5.238, 10.268], [4.534, 6.108, 8.652], [1.511, 0.872, 8.652], [3.022, 3.49, 8.652], [7.556, 6.108, 8.652], [4.534, 0.872, 8.652], [6.045, 3.49, 8.652], [10.579, 6.108, 8.652], [7.556, 0.872, 8.652], [9.068, 3.49, 8.652], [6.045, 6.98, 8.652], [3.023, 1.745, 8.652], [4.534, 4.363, 8.652], [9.068, 6.98, 8.652], [6.045, 1.745, 8.652], [7.556, 4.363, 8.652], [12.09, 6.98, 8.652], [9.068, 1.745, 8.652], [10.579, 4.363, 8.652], [0.0, 0.0, 6.996], [1.511, 2.618, 6.996], [3.022, 5.235, 6.996], [3.022, 0.0, 6.996], [4.534, 2.618, 6.996], [6.045, 5.235, 6.996], [6.045, 0.0, 6.996], [7.556, 2.618, 6.996], [9.068, 5.235, 6.996], [4.534, 6.108, 5.5], [1.511, 0.872, 5.5], [3.022, 3.49, 5.5], [7.556, 6.108, 5.5], [4.534, 0.872, 5.5], [6.045, 3.49, 5.5], [10.579, 6.108, 5.5], [7.556, 0.872, 5.5], [9.068, 3.49, 5.5], [6.045, 6.98, 5.5], [3.023, 1.745, 5.5], [4.534, 4.363, 5.5], [9.068, 6.98, 5.5], [6.045, 1.745, 5.5], [7.556, 4.363, 5.5], [12.09, 6.98, 5.5], [9.068, 1.745, 5.5], [10.579, 4.363, 5.5], [10.499, 4.331, 15.838], [12.169, 6.906, 15.852], [15.176, 6.626, 15.787], [13.256, 9.733, 15.802], [18.164, 7.061, 15.834], [16.882, 9.797, 15.784], [15.093, 3.494, 15.719], [15.924, 6.716, 18.542], [10.124, 7.831, 18.467], [13.301, 8.812, 18.517], [19.715, 11.113, 18.535], [16.406, 10.038, 18.577], [13.777, 12.318, 18.478], [12.568, 5.43, 18.404], [16.446, 4.88, 20.994], [10.616, 6.002, 20.994], [13.855, 7.124, 20.994], [11.264, 9.367, 20.994], [17.093, 8.246, 20.994], [14.502, 10.489, 20.994], [17.741, 11.611, 20.994], [17.678, 6.557, 23.693], [11.849, 7.679, 23.693], [15.087, 8.801, 23.693], [12.496, 11.045, 23.693], [18.326, 9.923, 23.693], [15.735, 12.167, 23.693], [14.44, 5.436, 23.693]]}, "structure_relaxed_by_DFT": {"cell_angstrom": [[9.068, 0.0, 0.0], [4.534, 7.853, 0.0], [0.0, 0.0, 29.193]], "elements": ["Ti", "Ti", "Ti", "Ti", "Ti", "Ti", "Ti", "Ti", "Ti", "B", "B", "B", "B", "B", "B", "B", "B", "B", "B", "B", "B", "B", "B", "B", "B", "B", "B", "Ti", "Ti", "Ti", "Ti", "Ti", "Ti", "Ti", "Ti", "Ti", "B", "B", "B", "B", "B", "B", "B", "B", "B", "B", "B", "B", "B", "B", "B", "B", "B", "B", "Ti", "Ti", "Ti", "Ti", "Ti", "Ti", "Ti", "Ti", "Ti", "B", "B", "B", "B", "B", "B", "B", "B", "B", "B", "B", "B", "B", "B", "B", "B", "B", "B", "In", "In", "In", "In", "In", "In", "In", "In", "In", "In", "In", "In", "In", "In", "In", "In", "In", "In", "In", "In", "In", "In", "In", "In", "In", "In", "In", "In"], "positions_angstrom": [[4.538, 7.849, 13.445], [1.506, 2.613, 13.44], [3.032, 5.212, 13.444], [7.558, 7.855, 13.441], [4.55, 2.62, 13.367], [6.041, 5.214, 13.369], [10.593, 7.872, 13.443], [7.544, 2.628, 13.368], [9.043, 5.235, 13.44], [4.53, 6.108, 11.891], [1.511, 0.871, 11.9], [3.017, 3.488, 11.889], [7.558, 6.111, 11.888], [4.534, 0.866, 11.889], [6.045, 3.488, 11.849], [10.579, 6.106, 11.912], [7.56, 0.867, 11.889], [9.071, 3.491, 11.889], [6.044, 6.982, 11.883], [3.019, 1.741, 11.881], [4.528, 4.363, 11.87], [9.07, 6.979, 11.896], [6.047, 1.738, 11.869], [7.56, 4.365, 11.869], [12.09, 6.976, 11.898], [9.071, 1.742, 11.882], [10.577, 4.363, 11.896], [0.0, -0.002, 10.275], [1.51, 2.617, 10.275], [3.019, 5.236, 10.276], [3.023, -0.0, 10.275], [4.53, 2.614, 10.266], [6.044, 5.24, 10.266], [6.046, -0.004, 10.276], [7.561, 2.615, 10.266], [9.07, 5.238, 10.276], [4.534, 6.108, 8.652], [1.511, 0.872, 8.652], [3.022, 3.49, 8.652], [7.556, 6.108, 8.652], [4.534, 0.872, 8.652], [6.045, 3.49, 8.652], [10.579, 6.108, 8.652], [7.556, 0.872, 8.652], [9.068, 3.49, 8.652], [6.045, 6.98, 8.652], [3.023, 1.745, 8.652], [4.534, 4.363, 8.652], [9.068, 6.98, 8.652], [6.045, 1.745, 8.652], [7.556, 4.363, 8.652], [12.09, 6.98, 8.652], [9.068, 1.745, 8.652], [10.579, 4.363, 8.652], [0.0, 0.0, 6.996], [1.511, 2.618, 6.996], [3.022, 5.235, 6.996], [3.022, 0.0, 6.996], [4.534, 2.618, 6.996], [6.045, 5.235, 6.996], [6.045, 0.0, 6.996], [7.556, 2.618, 6.996], [9.068, 5.235, 6.996], [4.534, 6.108, 5.5], [1.511, 0.872, 5.5], [3.022, 3.49, 5.5], [7.556, 6.108, 5.5], [4.534, 0.872, 5.5], [6.045, 3.49, 5.5], [10.579, 6.108, 5.5], [7.556, 0.872, 5.5], [9.068, 3.49, 5.5], [6.045, 6.98, 5.5], [3.023, 1.745, 5.5], [4.534, 4.363, 5.5], [9.068, 6.98, 5.5], [6.045, 1.745, 5.5], [7.556, 4.363, 5.5], [12.09, 6.98, 5.5], [9.068, 1.745, 5.5], [10.579, 4.363, 5.5], [10.517, 4.331, 15.827], [12.159, 6.928, 15.852], [15.172, 6.683, 15.747], [13.326, 9.722, 15.756], [18.152, 7.037, 15.834], [16.837, 9.761, 15.739], [15.107, 3.48, 15.667], [15.862, 6.793, 18.492], [10.123, 7.928, 18.408], [13.272, 8.876, 18.474], [19.69, 11.226, 18.473], [16.379, 10.111, 18.503], [13.736, 12.442, 18.405], [12.494, 5.462, 18.382], [16.461, 4.849, 20.885], [10.632, 5.971, 20.885], [13.87, 7.093, 20.885], [11.279, 9.336, 20.885], [17.108, 8.215, 20.885], [14.518, 10.458, 20.885], [17.756, 11.58, 20.885], [17.693, 6.526, 23.584], [11.864, 7.648, 23.584], [15.102, 8.77, 23.584], [12.512, 11.014, 23.584], [18.341, 9.892, 23.584], [15.75, 12.136, 23.584], [14.455, 5.405, 23.584]]}, "work_of_adhesion_is_capped": "The calculated work to part is larger than the metal's own work of cohesion, so the work of adhesion is the latter. The work to part is the interface's, and a margin of under about 0.1 J/m² doesn't settle which would break first.", "notes_on_the_results": {"known_limit": "The work to part is the strained film's, while the metal's surface energy is the unstrained one. The contact angle, the cap on the work of adhesion and any interface energy therefore mix the two, and may be biased where the strain changes the film's area by over 5%, as it does in this cell. The size of that bias wasn't calculated. ", "warnings": ["The first layer's atoms have moved sideways against one another by 0.9 Å in rms, so that layer has turned or rearranged under the rest of the film, and the results are for that structure. In PET-MAD this placing takes 2.92 J/m² to part, against a median of 2.90 for all 16.", "Relaxed from where they part, the two sides would give 3.17 J/m². The work to part is less, since a side lies lower when it's relaxed as it was first made."]}, "run_times": ["search of a film's placings with PET-MAD (109 atoms): 90 s on 16 vCPUs (AMD EPYC).", "r²SCAN+rVV10 relaxation of a slab, 5 runs (28 to 109 atoms): 30 to 180 s each on 16 vCPUs (AMD EPYC, Intel Xeon)."]}